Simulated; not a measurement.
{"formula": "Sc5Ge3S", "space_group": "P6_3/mcm", "property": "surface energy and work function", "of": {"face": "(1 0 -1 0)", "terminations": ["Sc, with Sc at 0.57 Å and Ge at 1.03 Å beneath it as cut", "ScGeS, with Sc at 1.75 Å beneath it as cut"]}, "method": {"name": "r²SCAN on a slab", "program": "dft", "known_error": "In our r²SCAN tests, work functions were 0.2 eV too low on average and up to 0.7 (37 faces of 16 crystals), and five elements' mean surface energies within 21% of measurement; compounds' are untested."}, "notes": ["The slab was started in the crystal's magnetic order, and no other was tried at the face.", "The surface stress is rough: in our test on one face of a metal, it went from 0.8 to 1.9 N/m with the mesh and the thickness.", "The cut breaks 24.3 Sc–Sc (3.43 to 3.67 Å), 16.2 Sc–Ge (2.82 to 2.90 Å) and 8.1 Sc–S (2.54 Å) bonds per nm², for the two new faces together.", "The slab's two sides differ, so its energy and stress are their means, and any pair of numbers is in the order of the terminations.", "The slab is bare and stoichiometric. A learned potential (PET-OMat) chose its cut and starting positions, from which r²SCAN relaxed it, with its middle held. A reconstruction may have been missed, and no other thickness was tried."], "structure": {"cell": {"a": 8.064, "c": 6.116}, "sites": [["Sc", "4d", "1/3", "2/3", 0], ["Sc", "6g", 0.2513, 0, 0.25], ["Ge", "6g", 0.6005, 0, 0.25], ["S", "2b", 0, 0, 0]], "relaxed_in": "r²SCAN", "starting_structure": "a guess, made by putting other elements into another crystal's structure, and relaxing or resizing it with learned potentials", "slab": {"atoms": 36, "thickness_A": 14.0, "surface_cell": {"a": 6.12, "b": 8.06, "gamma": 90.0}}}, "values": {"mean_surface_energy_J_per_m2": 1.5, "work_function_eV": [3.02, 4.24], "mean_tensile_surface_stress_averaged_over_directions_N_per_m": 1.0, "outer_atoms_move_out_from_slab_middle_A": [{"Sc": -0.18}, {"Ge": -0.21, "Sc": -0.06, "S": 0.24}]}, "ground_state": {"method": "r²SCAN", "program": "dft", "energy_above_hull_meV_per_atom": 0, "magnetic_order": "none"}, "notes_on_the_results": {"notes": ["Another cut of this face gives 1.46 J/m²."]}, "run_times": {"this_property": ["The learned potential PET-OMat, first guess at the structure, which DFT may not use (18 atoms): 10 s on 4 vCPUs (AMD EPYC).", "The learned potential PET-OMat, screening and relaxations of candidate slabs, 4 runs: from 62 s (at most 96 atoms, 1 face) to 3.1 min (at most 96 atoms, 11 faces) on 16 vCPUs (AMD EPYC), summing to 7.1 min.", "r²SCAN relaxation in a fixed cell, 5 runs (spin-polarised, cell with vacuum): from 60 s (36 atoms, 25 k-points, 4 steps) to 4.6 min (90 atoms, 12 k-points, 6 steps) on 16 vCPUs (AMD EPYC), summing to 13 min.", "r²SCAN single point, 9 runs (spin-polarised): from 47 s (18 atoms, 539 k-points) to 6.1 min (90 atoms, 24 k-points, cell with vacuum) on 16 vCPUs (AMD EPYC), summing to 28 min.", "Together these used 13 vCPU-hours.", "These runs were for 5 cuts of its faces together."]}}